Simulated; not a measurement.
{"formula": "HfMo7", "space_group": "Im-3m", "property": "Bader charges", "method": {"name": "r²SCAN, with Bader's analysis of the density", "program": "our DFT code", "known_error": "In our tests on over 100 crystals, our DFT code's and VASP's mean charges of an element differed by 0.01 e in the median, and by about 0.3 e at most, in perchlorates, where our DFT code's match a calculation with all the electrons."}, "notes": ["Sites are numbered by element in the order of the structure's list, and are given only where an element's atoms differ by 0.05 e or more.", "A Bader charge is not an oxidation state: in a salt it's usually smaller, and in an alloy it also counts how the atoms share the space.", "Our own script averages the atoms' charges, and gives any maximum of the density on a bond between two like atoms of a non-metal or metalloid to those atoms.", "Electrons between the atoms, as in an electride, count as an atom's unless the density has a maximum there.", "The values leave out spin–orbit coupling."], "values": {"mean_charges_e": {"Hf": 1.16, "Mo": -0.17}, "charges_of_unlike_sites_e": {"Mo1": -0.09, "Mo2": -0.22}, "mean_basin_volumes_Å3": {"Hf": 12.9, "Mo": 16.6}}, "structure": {"cell": {"a": 6.366}, "sites": [["Hf", "2a", 0, 0, 0], ["Mo", "6b", 0, 0.5, 0.5], ["Mo", "8c", 0.25, 0.25, 0.25]], "relaxed_in": "r²SCAN", "starting_structure": "a calculated one, made by putting other elements into a structure from the Materials Project or the Crystallography Open Database and relaxing it with the learned potential PET-OMat"}, "ground_state": {"method": "r²SCAN", "program": "our DFT code", "energy_above_hull_meV_per_atom": 37, "magnetic_order": "none"}, "run_times": {"this_property": ["Our DFT code, r²SCAN single point with Bader charges (8 atoms, 9×9×9 k-mesh): 24 s on 4 vCPUs (Intel Xeon)."]}}